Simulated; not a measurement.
{"formula": "Sc2TaFe", "space_group": "Imm2", "property": "magnetic ground state among collinear orders", "method": {"name": "r²SCAN", "program": "dft", "known_error": "On metals of V to Ni other than oxides and halides in our tests, it told rightly whether a magnet has a net moment or is an antiferromagnet in 82 of 96, made strong magnets' net moments 14% too large on average, and gave moments to 13 of 22 that have no magnetic order. Its competing phases and elements may have used any of our builds. Put on one zero, their energies agreed within 0.13 meV per atom in nine of ten, but about one magnetic run in fifty ended in another state."}, "notes": ["The moments are spins alone, and a site's is that within a sphere whose radius is about 0.4 of its atom's shortest bond.", "A label such as Sc1 counts that element's sites, in the structure's order.", "The values with spin–orbit coupling rest on a further run, with no atom moved and the spins started along c. All the others leave it out.", "r²SCAN puts the magnetic metals Cr, Fe and Co too low in energy beside many of their compounds, so one that has been made can seem unstable, most of all where that element is among its competing phases.", "Plain r²SCAN's moments in the antiferromagnetic metals that we tested were about right where the measured ones are large, but 1 to 2 μB too high where those are about 2 μB or less. Plain r²SCAN also gives moments, small or large, to many metals that have no magnetic order."], "caution": "Some of these results are doubtful; see the notes after them.", "structure": {"cell": {"a": 3.236, "b": 4.772, "c": 9.551}, "sites": [["Sc", "2a", 0, 0, 0], ["Sc", "2b", 0, 0.5, 0.2116], ["Ta", "2a", 0, 0, 0.4181], ["Fe", "2b", 0, 0.5, 0.7284]], "relaxed_in": "r²SCAN", "starting_structure": "a calculated one from the Alexandria database"}, "values": {"magnetic_order": "antiferromagnetic", "kind_of_order_is_decided_in_this_method": true, "net_moment_μB_per_formula_unit": 0.0, "site_moments_μB": {"Sc1": [0.12, -0.12], "Sc2": [0.2, -0.2], "Ta": [0.15, -0.15], "Fe": [1.39, -1.39]}, "with_spin_orbit": {"sizes_of_spin_moments_μB": {"Sc": 0.15, "Fe": 1.36}}, "without_it_on_the_same_k_points": {"sizes_of_spin_moments_μB": {"Sc": 0.15, "Fe": 1.34}}, "list_of_orders": [{"order": "the ground state's order (spins opposed in none of the Fe–Fe pairs at 3.23 Å, none at 4.78 Å and all at 5.57 Å)", "energy_meV_per_magnetic_atom": -19.9}, {"order": "spins opposed in none of the Fe–Fe pairs at 3.23 Å, all at 4.78 Å and half at 5.57 Å", "energy_meV_per_magnetic_atom": -4.1}, {"order": "parallel spins", "energy_meV_per_magnetic_atom": 0}, {"order": "spins opposed in half of the Fe–Fe pairs at 3.23 Å, none at 4.78 Å and 3/4 at 5.57 Å (1.0 μB on Fe)", "energy_meV_per_magnetic_atom": 28}, {"order": "spins opposed in all of the Fe–Fe pairs at 3.23 Å, none at 4.78 Å and half at 5.57 Å (0.8 μB on Fe)", "energy_meV_per_magnetic_atom": 37}]}, "ground_state": {"method": "r²SCAN", "program": "dft", "energy_above_hull_meV_per_atom": 156}, "notes_on_the_results": {"notes": ["By their coarse meshes of k-points, the list's energies can be several meV off.", "Spins are parallel out to 4.77 Å, and opposed in all of the Fe–Fe pairs at 5.58 Å and in none at 5.77 Å. The spins form alternating (001) layers, 4.8 Å apart.", "This is the lowest state found from 13 collinear starts. The list's distances and energies, per Fe, are from rougher runs with fewer k-points, on the structure relaxed from parallel spins. With the two compared states relaxed and with the full k-points, this state lies 24 meV per Fe below parallel spins. The list leaves out further states, from +34 up."]}}